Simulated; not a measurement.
{"formula": "BaMgSnTe3", "space_group": "P2_1/m", "property": "spin–orbit splittings at the band edges", "method": {"name": "r²SCAN with spin–orbit coupling", "program": "dft", "known_error": "In our tests on 11 semiconductors with no atom heavier than tellurium, r²SCAN's split-off energies were typically 5% under the measured ones (in Carrier and Wei, arXiv:cond-mat/0403409), while its gaps are usually too narrow, and its spin splittings have had only one test against measurement (Sakano et al., arXiv:1205.3005)."}, "notes": ["The bands, and so the gap, were made self-consistent with spin–orbit coupling, with no atom moved.", "The crystal has an inversion, which with time reversal keeps every level twofold, so no band's spins are split.", "Coordinates of k are in the reciprocal axes of the conventional cell.", "The remaining notes are on the crystal's structure and ground state.", "The gap in r²SCAN+rVV10 is typically 20 to 30% too narrow, by our tests."], "values": {"r²SCAN_gap_without_the_coupling_eV": 1.79, "r²SCAN_gap_with_the_coupling_eV": 1.72, "valence_top_at": "zone-boundary point k = (0.5, 0, 0)", "conduction_bottom_at": "near k = (0, 0, 0.17)", "valence_spin_splitting_meV": 0, "valence_spin_splitting_coefficient_α_eV_Å": 0, "conduction_spin_splitting_meV": 0, "conduction_spin_splitting_coefficient_α_eV_Å": 0}, "structure": {"cell": {"a": 9.555, "b": 4.581, "c": 10.359, "beta": 103.34}, "sites": [["Ba", "2e", 0.1855, 0.25, 0.2197], ["Mg", "2e", 0.0991, 0.25, 0.6083], ["Sn", "2e", 0.6568, 0.25, 0.1266], ["Te", "2e", 0.1034, 0.25, 0.8738], ["Te", "2e", 0.5611, 0.25, 0.8348], ["Te", "2e", 0.7939, 0.25, 0.4957]], "relaxed_in": "r²SCAN+rVV10", "starting_structure": "a calculated one from the Alexandria database"}, "ground_state": {"method": "r²SCAN+rVV10", "program": "dft", "energy_above_hull_meV_per_atom": 62, "magnetic_order": "none"}, "notes_on_the_results": {"notes": ["Without the coupling, neither edge is a threefold level that lies clear of the other bands, so no split-off energy is given."]}, "run_times": {"this_property": ["r²SCAN single point, 2 runs (12 atoms): 14 s (24 k-points) and 24 s (80 k-points) on 4 vCPUs (AMD EPYC).", "r²SCAN single point with band energies, 2 runs (12 atoms, 24 k-points): 12 s (bands at 57 k-points) and 18 s (bands at 53 k-points) on 16 vCPUs (AMD EPYC).", "r²SCAN single point with band energies (12 atoms, 24 k-points, bands at 25 k-points): 26 s on 4 vCPUs (AMD EPYC).", "r²SCAN+SOC single point with band energies (12 atoms, 24 k-points, with a search for the band edges over many further k-points): 53 s on 16 vCPUs (AMD EPYC).", "Together these used 26 vCPU-minutes."]}}